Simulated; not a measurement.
{"formula": "Dy2O3", "space_group": "Ia-3", "property": "the gap in a hybrid made for molecules, with unscreened exchange at long range", "method": {"name": "a long-range corrected hybrid, starting from the crystal as relaxed in r²SCAN", "program": "dft", "settings": {"hybrid": "LC-wPBE"}, "run_in": "LC-ωPBE", "as_run": ["The DFT code calculated the crystal as relaxed in r²SCAN, with no atom moved, in LC-ωPBE, which has no exact exchange at short range and 100% at long range, on PBE."], "in_general": "CAM-B3LYP (Yanai et al., 2004) and LC-ωPBE (Vydrov and Scuseria, 2006) lack a crystal's screening. Spin–orbit coupling and zero-point motion are left out. Allowing for those, in our tests CAM-B3LYP's gaps were 1 to 3 eV too wide in semiconductors and main-group oxides, and LC-ωPBE's 4 to 5, reaching 5 and 7 with partly filled d shells. CAM-B3LYP was within about 1 eV in alkali halides and alkaline-earth fluorides. The DFT code gives the levels and the moments. Our own scripts find the band edges, taking levels between the k-mesh's points from a like hybrid of shorter range.", "caveats": ["The 4f electrons of Dy are held in the core, so these bands lack their levels, some of which may really lie inside a gap.", "Our PAW files hold the 4f electrons of Dy in the core, as those of a trivalent ion, so its 4f moments and levels are left out unless a method treats that shell by name."]}, "notes": ["The DFT code calculated the crystal as relaxed in r²SCAN, with no atom moved, in LC-ωPBE, which has no exact exchange at short range and 100% at long range, on PBE.", "The 4f electrons of Dy are held in the core, so these bands lack their levels, some of which may really lie inside a gap."], "structure": {"cell": {"a": 10.598}, "sites": [["Dy", "8a", 0, 0, 0], ["Dy", "24d", 0.2825, 0, 0.25], ["O", "48e", 0.0986, 0.141, 0.6295]], "relaxed_in": "r²SCAN", "starting_structure": "a calculated one from the Materials Project"}, "values": {"band_gap_by_LC-ωPBE_in_eV": 10.76}, "notes_on_the_results": {"notes": ["Band gap (LC-ωPBE): 10.76 eV, indirect, from a point near k = (0.5, 0, 0) to Γ. At their nearest, the two edges' k-points lie 0.30 Å⁻¹ apart. The least direct gap is 10.79 eV, at Γ. r²SCAN's own gap is 4.50 eV, and its least direct gap is 4.52 eV. Here k is in the reciprocal axes of the conventional cell."]}, "run_times": {"this_calculation": ["LC-ωPBE single point (40 atoms, 2×2×2 k-mesh): 57 s on 16 vCPUs (AMD EPYC).", "The DFT code, double-range-separated hybrid single point with band energies (40 atoms, 2×2×2 k-mesh, bands at 2 k-points): 3.1 min on 16 vCPUs (AMD EPYC).", "Together these used 64 vCPU-minutes."]}}